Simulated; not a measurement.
{"formula": "Nb0.5Zr0.5C", "space_group": "Fm-3m", "property": "random alloy", "of": {"alloy": "Nb1-xZrxC", "x": 0.5}, "method": {"name": "r²SCAN on a special quasirandom cell of 60 atoms, at 0 K and without the entropy of mixing", "program": "The DFT code, and icet 4.0 for the arrangement", "known_error": "We have no test on such alloys, and in our tests on eight alloys of two metals, the mixing energy missed the measured or fitted one by 17 meV per atom on average, and by 48 in Cu–Au."}, "notes": ["Neither end member was found to have moments, and the cell was calculated without spin.", "The distances are means over each shared site's 6 nearest atoms.", "The formation energy is relative to ω-Zr (lower in r²SCAN than its usual form), bcc Nb and graphite."], "caution": "Some of these results are doubtful; see the notes after them.", "values": {"mixing_energy_meV_per_atom": -8.2, "interaction_parameter_eV_per_shared_site": -0.065, "formation_energy_eV_per_atom": -0.828, "density_g_per_cm3": 7.14, "volume_Å3_per_atom": 12.1, "volume_above_vegards_law_percent": -0.4, "mean_nearest_neighbour_distances_Å": {"Nb–C": 2.28, "Zr–C": 2.32}}, "structure": {"cell": {"a": 4.591}, "sites": [[{"Nb": 0.5, "Zr": 0.5}, "4a", 0, 0, 0], ["C", "4b", 0.5, 0.5, 0.5]], "relaxed_in": "r²SCAN", "starting_structure": "one between the relaxed NbC and ZrC, both begun in the structure of NbC, which is a measured one from the Crystallography Open Database"}, "ground_state": {"method": "r²SCAN", "program": "dft", "energy_above_hull_meV_per_atom": 17}, "notes_on_the_results": {"notes": ["By a learned potential, NbC would distort in this structure and gain 1 meV per atom. Its energy and volume leave that out, while the alloy's cell was free to distort, so the mixing energy may be too low, and the departure from Vegard's law may be the distortion's.", "Among measured and predicted phases the hull is of ZrNbC2 (R-3m), and lies 25 meV per atom below the end members in this structure, from which the mixing energy is taken.", "The mixing energy takes the end members on the cell's own k-points, and would be −7.7 meV per atom with them on their usual meshes. In our tests on small cells of metals, the k-points left errors of up to 4 meV per atom in the mixing energy.", "The structure is the supercell's average, in NbC's symmetry, and the atoms lie up to 0.08 Å from its sites. A learned potential took the relaxation's first steps, and DFT finished it.", "The crystal lies 17 meV per atom above another structure of this formula, one from the Materials Project in space group R-3m. That structure has a formation energy of −0.845 eV per atom and 12.1 Å³ per atom, and is listed with 4 atoms in its primitive cell. On its own mesh of k-points, that structure's gap is zero in r²SCAN."]}, "run_times": {"this_property": ["r²SCAN single point, 10 runs (2 atoms): from 2 s (13×13×13 k-mesh, spin-polarised, light settings) to 12 s (4,500 k-points) on 4 vCPUs (AMD EPYC), summing to 47 s.", "r²SCAN single point (60 atoms, 150 k-points): 2.6 min on 16 vCPUs (AMD EPYC).", "r²SCAN relaxation, 4 runs (2 atoms): from 3 s (21×21×21 k-mesh, 2 steps) to 5 s (20×20×20 k-mesh, 4 steps) on 4 vCPUs (AMD EPYC), summing to 15 s.", "r²SCAN relaxation (60 atoms, 4×4×4 k-mesh, 7 steps): 3.1 min on 16 vCPUs (AMD EPYC).", "r²SCAN single point with band energies, 2 runs (2 atoms, 12×12×12 k-mesh): 3 s (bands at 298 k-points) and 3 s (bands at 256 k-points) on 4 vCPUs (AMD EPYC).", "The learned potential PET-MAD, first guess at the structure, which DFT may not use (2 atoms): 9 s on 4 vCPUs (AMD EPYC).", "The learned potential PET-MAD, relaxations of the shaken end members, with the choice of their supercell (60 atoms): 35 s on 4 vCPUs (AMD EPYC).", "icet and the learned potential PET-MAD, search for a special quasirandom structure, and its relaxation to start DFT from (60 atoms): 28 s on 4 vCPUs (AMD EPYC).", "r²SCAN relaxation, unconverged (60 atoms, 4×4×4 k-mesh, 6 steps): 3.5 min on 16 vCPUs (AMD EPYC).", "Together these used 2.6 vCPU-hours.", "Its runs, timed or not, include those on its pure end members."]}}